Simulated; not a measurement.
{"formula": "Si2(CN2)N2", "space_group": "Aea2", "property": "point defect", "of": {"defect": "P on Si's site"}, "method": {"name": "r²SCAN supercell at one k-point, searched from several starting structures in PBEsol, corrected for its size, and set against HSE06's band edges, with the energies of the states that are stable or nearly so from a larger supercell of 168 atoms", "program": "VASP 6.6.1, with our DFT code for the band edges and the permittivity, and pydefect 0.10.1 for the correction", "known_error": "Twenty donors' levels were 0.15 eV from measured ones on average, but the seven deeper than 0.1 eV were 0.4 off and the worst 1.4; formation energies were 0.5 eV off for Schottky and Frenkel pairs, nearly all in halides, and a like calculation of neutral oxygen vacancies was 0.8 eV off; those tests had no larger supercell."}, "notes": ["Charges from +1 to −1 were calculated, in a supercell of 84 atoms whose images lie 10.9 Å apart. There, at one mean-value k-point, away from Γ, VASP relaxed 14 defect structures with PBEsol, and then, with r²SCAN, the best at each charge that the defect held. A relaxation stops, often at its first step in the second functional, once it is predicted to gain under 4 meV more in the first or 8 meV in the second, and that gain is counted. One that runs out of steps may have up to 50 meV left. The size correction (after Kumagai and Oba) uses a static permittivity of 4.9 to 8.8 by axis.", "The remaining notes are on the crystal's structure and ground state.", "The gap in r²SCAN is typically 20 to 30% too narrow, by our tests."], "caution": "Some of these results are doubtful; see the notes after them.", "structure": {"cell": {"a": 5.469, "b": 13.925, "c": 4.85}, "sites": [["Si", "8b", 0.0971, 0.2023, 0], ["C", "4a", 0, 0, 0.0489], ["N", "8b", 0.0286, 0.0856, 0.0551], ["N", "8b", 0.1257, 0.2281, 0.6543]], "relaxed_in": "r²SCAN", "starting_structure": "a calculated one from the Materials Project"}, "values": {"host_band_gap_eV": 5.77, "stable_charges": [1, -1], "transition_levels": [{"charges": "+1/-1", "above_valence_band_eV": 3.74, "below_conduction_band_eV": 2.03}], "formation_energy_with_fermi_level_at_valence_band_top_eV": {"+1": -1.95, "0": 2.43, "-1": 5.53}, "formation_energy_with_fermi_level_in_mid_gap_eV": 0.93, "growth_for_these_energies": {"chemical_potentials_from_elements_at_0_K_eV": {"P": -1.12, "Si": -2.99}, "in_equilibrium_with": ["the phases into which the crystal would decompose, in its place", "elemental C", "solid Si₃N₄ from the Materials Project", "solid P₃N₅ from the Materials Project"]}}, "ground_state": {"method": "r²SCAN", "program": "our DFT code", "energy_above_hull_meV_per_atom": 85, "magnetic_order": "none"}, "notes_on_the_results": {"notes": ["Aligned by the mean electrostatic potential, HSE06's valence-band top lies 0.60 eV below r²SCAN's, and its conduction-band bottom 0.24 eV above r²SCAN's, whose gap is 4.93 eV with the supercell's settings. Unless it is said below, a deep level stays put while those edges move, so its depth changes by that edge's shift.", "With r²SCAN, VASP also relaxed the states that are stable or nearly so in a larger supercell, of 168 atoms whose images lie 13.9 Å apart, and corrected them likewise. That changed their energies by +0.04 eV at +1, +0.01 eV at 0 and +0.03 eV at −1. The results include those changes, while the structures and any other state's energy are the first cell's. Counting from the valence-band top, the first cell alone gave (+1/−1) at 3.74 eV.", "The level (+1/−1) takes more than one electron at once (negative U), and there the charge 0 lies 0.64 eV higher.", "At a charge of +1, it has 4 N at 1.60 to 1.64 Å, where Si had 4 N at 1.69 to 1.73 Å. At a charge of −1, it has 3 N at 1.74 Å, where Si had 4 N at 1.69 to 1.73 Å, and lies 0.5 Å off the site, and one N atom has moved 1.2 Å off its site.", "By these energies the crystal can't form from N₂ at 1000 K and 1 bar (−1.03 eV for N), so, of the growths that its competing phases allow, the one that needs the least of that gas is taken, whether or not it is the best. These energies put the crystal 82 meV per atom above its competing phases of other formulas, so it is taken as level with them, which narrows the chemical potentials' range or fixes them.", "With the Fermi level less than 1.95 eV above the valence-band top, or less than 0.24 eV below the conduction-band bottom, its energy is below zero, so it would form until it had pushed the Fermi level back. No growth is in equilibrium with so unstable a crystal. Its own atoms' chemical potentials are on average 0.08 eV higher than those that are used, and one element's may be several times that, which would shift the formation energies, but not the levels.", "Only the nearest neighbours are listed, so longer bonds may be left out. HSE06 often makes so wide a gap too narrow, by a few tenths of an eV or, in the widest, by over 2 eV, so levels may lie further from one edge or both than is given, and one just inside the true gap may be missed. The edges' error also passes into the formation energies of charged states, and of those with a shallow or localised carrier."]}, "run_times": {"this_property": ["Our DFT code, r²SCAN single point (14 atoms, 75 k-points): 8 s on 4 vCPUs (AMD EPYC).", "Our DFT code, HSE06 single point with band energies (14 atoms, 36 k-points, bands at 5 k-points): 26 s on 16 vCPUs (AMD EPYC).", "Our DFT code, r²SCAN single point with band energies (14 atoms, 144 k-points, bands at 4 k-points): 12 s on 4 vCPUs (AMD EPYC).", "Our DFT code, r²SCAN DFPT Γ-point phonons, permittivity and Born charges with their ground state (14 atoms, 75 k-points, 75-point k-mesh for the density and further k-points of its own for the field's response): 12 s on 16 vCPUs (AMD EPYC).", "pydefect, finite-size charge corrections, 15 runs: 1 to 3 s each on 4 vCPUs, summing to 31 s.", "Its runs, timed or not, include those on the perfect crystal, and any on an element, but not those behind its hull of competing phases."]}}